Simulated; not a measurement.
{"material": "amorphous La₀.₇B₀.₃O₁.₅ on GaN", "family": "amorphous insulators on GaN and silicon carbide", "design": {"channel": "GaN", "host": "La", "guest": "B", "share": 0.3, "nitrogen": 0}, "what": "one periodic stack of amorphous La₀.₇B₀.₃O₁.₅ and GaN(0001), with two interfaces", "formula": "Ga120La28B12H18N120O69", "method": "Quenched from the melt with the learned potential PET-MAD, and partly relaxed in r²SCAN with the channel's inner planes held. The barriers use this stack's line-up, HSE06 edges for the channel, and dielectric-dependent PBE0 edges for the vibrating glass. The channel is two mirrored halves, whose backs are capped with hydrogen and face each other across a gap.", "check_against_measurements": {"summary": "Barriers for holes were compared with 18 photoemission values from three groups, mostly of simple oxides on GaN. A change of insulator within one group's values was 0.63 eV off, against 1.03 eV for predicting no change, but among the metal oxides alone it was hardly better than predicting no change. Barriers for electrons failed the same check (1.6 eV off, no better than no change), and oxynitrides, the interface's own dipole and the other properties are unchecked.", "properties": {"barrier for holes": {"bar": "missed, with an error in a change of 0.63 eV, where 0.5 was allowed and predicting no change gives 1.03", "least_change_taken_as_resolved": "0.65 eV"}}, "failed": {"barrier for electrons": "an error in a change of 1.63 eV, against a bar of 0.50 and 1.60 for predicting no change"}}, "known_limit": "Against 12 measured cases on GaN and SiC, ten of this method's conduction edges were within about 0.8 eV, as often high as low. MgO's was about 3 eV too low, and that of an oxide of Al and Ti 1.5 eV too high. So a change in the barrier for electrons between insulators was no better than predicting none.", "caveats": ["By our own rule, a cell is partly crystallised if its cations' strongest Bragg peak is over half a perfect crystal's. Glassy ones have 0.15 to 0.4 of it, and some lie between.", "The hybrid's gaps of these glasses can miss those of real films by about 2 eV either way. Silica's is 9.9 eV against a measured 8.9 (Afanas'ev and Stesmans, 2000), and MgO's barriers on GaN are 2.3 eV for holes and 0.1 for electrons, against a measured 1.2 and 2.8 (Supardan and colleagues, 2019)."], "against_photoemission": "This very pair wasn't compared. In the check's La₂O₃ on GaN, the barrier for holes is 0.97 eV below one group's measured value. This design may miss by another amount.", "quench_ps": 13.8, "partly_crystallised": false, "strongest_bragg_peak_of_the_cations": 0.265, "barriers_ev": {"electrons": 2.331, "holes": 0.515}, "r2scan_gap_at_one_k_point_ev": 2.42, "largest_force_left_ev_angstrom": 0.067, "structure_from_learned_potential": {"lattice_angstrom": [[9.567, 5.524, 0.0], [-9.567, 5.524, 0.0], [0.0, 0.0, 45.818]], "sites_fractional": [["Ga", 0.9989, 0.4918, 0.6105], ["Ga", 0.1727, 0.8326, 0.615], ["Ga", 0.0147, 0.0041, 0.6141], ["Ga", 0.166, 0.3339, 0.6121], ["Ga", 0.3329, 0.666, 0.6039], ["Ga", 0.339, 0.1711, 0.6116], ["Ga", 0.4945, 0.5037, 0.612], ["Ga", 0.6713, 0.8347, 0.6127], ["Ga", 0.5052, 0.9999, 0.6143], ["Ga", 0.6711, 0.3296, 0.6103], ["Ga", 0.8287, 0.6613, 0.6133], ["Ga", 0.8415, 0.1676, 0.6118], ["N", 0.1648, 0.6645, 0.5981], ["N", 0.3386, 0.0002, 0.5998], ["N", 0.1724, 0.1714, 0.598], ["N", 0.3293, 0.4983, 0.5966], ["N", 0.5022, 0.8333, 0.5983], ["N", 0.5047, 0.3387, 0.5987], ["N", 0.6658, 0.6673, 0.5987], ["N", 0.8421, 0.9987, 0.6], ["N", 0.67, 0.16, 0.5981], ["N", 0.836, 0.4995, 0.5978], ["N", 0.0026, 0.8304, 0.6006], ["N", 0.0022, 0.331, 0.596], ["Ga", 0.1644, 0.6667, 0.5548], ["Ga", 0.3341, 0.9997, 0.5564], ["Ga", 0.1669, 0.1671, 0.5556], ["Ga", 0.3326, 0.4977, 0.5541], ["Ga", 0.5024, 0.8357, 0.5549], ["Ga", 0.5004, 0.334, 0.5557], ["Ga", 0.6669, 0.6668, 0.5559], ["Ga", 0.8354, 0.0002, 0.5564], ["Ga", 0.6672, 0.1654, 0.5556], ["Ga", 0.8335, 0.5003, 0.5554], ["Ga", 0.0002, 0.833, 0.5569], ["Ga", 0.0003, 0.3329, 0.5546], ["N", 0.0, 0.5, 0.5417], ["N", 0.1667, 0.8333, 0.5417], ["N", 0.0, 0.0, 0.5417], ["N", 0.1667, 0.3333, 0.5417], ["N", 0.3333, 0.6667, 0.5417], ["N", 0.3333, 0.1667, 0.5417], ["N", 0.5, 0.5, 0.5417], ["N", 0.6667, 0.8333, 0.5417], ["N", 0.5, 0.0, 0.5417], ["N", 0.6667, 0.3333, 0.5417], ["N", 0.8333, 0.6667, 0.5417], ["N", 0.8333, 0.1667, 0.5417], ["Ga", 0.0, 0.5, 0.499], ["Ga", 0.1667, 0.8333, 0.499], ["Ga", 0.0, 0.0, 0.499], ["Ga", 0.1667, 0.3333, 0.499], ["Ga", 0.3333, 0.6667, 0.499], ["Ga", 0.3333, 0.1667, 0.499], ["Ga", 0.5, 0.5, 0.499], ["Ga", 0.6667, 0.8333, 0.499], ["Ga", 0.5, 0.0, 0.499], ["Ga", 0.6667, 0.3333, 0.499], ["Ga", 0.8333, 0.6667, 0.499], ["Ga", 0.8333, 0.1667, 0.499], ["N", 0.1667, 0.6667, 0.485], ["N", 0.3333, 1.0, 0.485], ["N", 0.1667, 0.1667, 0.485], ["N", 0.3333, 0.5, 0.485], ["N", 0.5, 0.8333, 0.485], ["N", 0.5, 0.3333, 0.485], ["N", 0.6667, 0.6667, 0.485], ["N", 0.8333, 1.0, 0.485], ["N", 0.6667, 0.1667, 0.485], ["N", 0.8333, 0.5, 0.485], ["N", 0.0, 0.8333, 0.485], ["N", 1.0, 0.3333, 0.485], ["Ga", 0.1667, 0.6667, 0.4423], ["Ga", 0.3333, 1.0, 0.4423], ["Ga", 0.1667, 0.1667, 0.4423], ["Ga", 0.3333, 0.5, 0.4423], ["Ga", 0.5, 0.8333, 0.4423], ["Ga", 0.5, 0.3333, 0.4423], ["Ga", 0.6667, 0.6667, 0.4423], ["Ga", 0.8333, 1.0, 0.4423], ["Ga", 0.6667, 0.1667, 0.4423], ["Ga", 0.8333, 0.5, 0.4423], ["Ga", 0.0, 0.8333, 0.4423], ["Ga", 1.0, 0.3333, 0.4423], ["N", 0.0, 0.5, 0.4283], ["N", 0.1667, 0.8333, 0.4283], ["N", 0.0, 0.0, 0.4283], ["N", 0.1667, 0.3333, 0.4283], ["N", 0.3333, 0.6667, 0.4283], ["N", 0.3333, 0.1667, 0.4283], ["N", 0.5, 0.5, 0.4283], ["N", 0.6667, 0.8333, 0.4283], ["N", 0.5, 0.0, 0.4283], ["N", 0.6667, 0.3333, 0.4283], ["N", 0.8333, 0.6667, 0.4283], ["N", 0.8333, 0.1667, 0.4283], ["Ga", 0.0, 0.5, 0.3856], ["Ga", 0.1667, 0.8333, 0.3856], ["Ga", 0.0, 0.0, 0.3856], ["Ga", 0.1667, 0.3333, 0.3856], ["Ga", 0.3333, 0.6667, 0.3856], ["Ga", 0.3333, 0.1667, 0.3856], ["Ga", 0.5, 0.5, 0.3856], ["Ga", 0.6667, 0.8333, 0.3856], ["Ga", 0.5, 0.0, 0.3856], ["Ga", 0.6667, 0.3333, 0.3856], ["Ga", 0.8333, 0.6667, 0.3856], ["Ga", 0.8333, 0.1667, 0.3856], ["N", 0.1667, 0.6667, 0.3717], ["N", 0.3333, 1.0, 0.3717], ["N", 0.1667, 0.1667, 0.3717], ["N", 0.3333, 0.5, 0.3717], ["N", 0.5, 0.8333, 0.3717], ["N", 0.5, 0.3333, 0.3717], ["N", 0.6667, 0.6667, 0.3717], ["N", 0.8333, 1.0, 0.3717], ["N", 0.6667, 0.1667, 0.3717], ["N", 0.8333, 0.5, 0.3717], ["N", 0.0, 0.8333, 0.3717], ["N", 1.0, 0.3333, 0.3717], ["H", 0.3333, 1.0, 0.3494], ["H", 0.1667, 0.1667, 0.3494], ["H", 0.3333, 0.5, 0.3494], ["H", 0.5, 0.8333, 0.3494], ["H", 0.6667, 0.6667, 0.3494], ["H", 0.6667, 0.1667, 0.3494], ["H", 0.8333, 0.5, 0.3494], ["H", 0.0, 0.8333, 0.3494], ["H", 1.0, 0.3333, 0.3494], ["Ga", 0.9907, 0.494, 0.9989], ["Ga", 0.1636, 0.8313, 0.998], ["Ga", 0.0006, 0.0058, 0.9969], ["Ga", 0.1642, 0.3341, 0.9997], ["Ga", 0.3399, 0.6688, 0.9993], ["Ga", 0.331, 0.1731, 1.0], ["Ga", 0.501, 0.499, 0.0033], ["Ga", 0.6682, 0.8317, 0.0016], ["Ga", 0.5029, 0.0005, 0.0013], ["Ga", 0.6615, 0.3252, 0.0023], ["Ga", 0.8343, 0.6659, 0.0026], ["Ga", 0.8268, 0.1648, 0.001], ["N", 0.1652, 0.6628, 0.0119], ["N", 0.3326, 0.0012, 0.012], ["N", 0.1633, 0.1676, 0.014], ["N", 0.3336, 0.5, 0.0139], ["N", 0.5029, 0.8343, 0.0143], ["N", 0.4996, 0.3328, 0.0151], ["N", 0.6679, 0.6667, 0.0159], ["N", 0.8326, 0.9999, 0.0132], ["N", 0.6643, 0.1636, 0.0165], ["N", 0.828, 0.4968, 0.0144], ["N", 0.9996, 0.8365, 0.0127], ["N", 0.9957, 0.3314, 0.0136], ["Ga", 0.1664, 0.6662, 0.0556], ["Ga", 0.3331, 0.0002, 0.0559], ["Ga", 0.1658, 0.1666, 0.0565], ["Ga", 0.3327, 0.4999, 0.0568], ["Ga", 0.5003, 0.8334, 0.0571], ["Ga", 0.4998, 0.3327, 0.0575], ["Ga", 0.667, 0.6669, 0.058], ["Ga", 0.8341, 0.0003, 0.0564], ["Ga", 0.6666, 0.166, 0.0581], ["Ga", 0.8331, 0.4994, 0.0572], ["Ga", 0.0009, 0.8351, 0.0561], ["Ga", 0.9996, 0.3333, 0.0565], ["N", 0.0, 0.5, 0.0707], ["N", 0.1667, 0.8333, 0.0707], ["N", 0.0, 0.0, 0.0707], ["N", 0.1667, 0.3333, 0.0707], ["N", 0.3333, 0.6667, 0.0707], ["N", 0.3333, 0.1667, 0.0707], ["N", 0.5, 0.5, 0.0707], ["N", 0.6667, 0.8333, 0.0707], ["N", 0.5, 0.0, 0.0707], ["N", 0.6667, 0.3333, 0.0707], ["N", 0.8333, 0.6667, 0.0707], ["N", 0.8333, 0.1667, 0.0707], ["Ga", 0.0, 0.5, 0.1134], ["Ga", 0.1667, 0.8333, 0.1134], ["Ga", 0.0, 0.0, 0.1134], ["Ga", 0.1667, 0.3333, 0.1134], ["Ga", 0.3333, 0.6667, 0.1134], ["Ga", 0.3333, 0.1667, 0.1134], ["Ga", 0.5, 0.5, 0.1134], ["Ga", 0.6667, 0.8333, 0.1134], ["Ga", 0.5, 0.0, 0.1134], ["Ga", 0.6667, 0.3333, 0.1134], ["Ga", 0.8333, 0.6667, 0.1134], ["Ga", 0.8333, 0.1667, 0.1134], ["N", 0.1667, 0.6667, 0.1273], ["N", 0.3333, 1.0, 0.1273], ["N", 0.1667, 0.1667, 0.1273], ["N", 0.3333, 0.5, 0.1273], ["N", 0.5, 0.8333, 0.1273], ["N", 0.5, 0.3333, 0.1273], ["N", 0.6667, 0.6667, 0.1273], ["N", 0.8333, 1.0, 0.1273], ["N", 0.6667, 0.1667, 0.1273], ["N", 0.8333, 0.5, 0.1273], ["N", 0.0, 0.8333, 0.1273], ["N", 1.0, 0.3333, 0.1273], ["Ga", 0.1667, 0.6667, 0.1701], ["Ga", 0.3333, 1.0, 0.1701], ["Ga", 0.1667, 0.1667, 0.1701], ["Ga", 0.3333, 0.5, 0.1701], ["Ga", 0.5, 0.8333, 0.1701], ["Ga", 0.5, 0.3333, 0.1701], ["Ga", 0.6667, 0.6667, 0.1701], ["Ga", 0.8333, 1.0, 0.1701], ["Ga", 0.6667, 0.1667, 0.1701], ["Ga", 0.8333, 0.5, 0.1701], ["Ga", 0.0, 0.8333, 0.1701], ["Ga", 1.0, 0.3333, 0.1701], ["N", 0.0, 0.5, 0.184], ["N", 0.1667, 0.8333, 0.184], ["N", 0.0, 0.0, 0.184], ["N", 0.1667, 0.3333, 0.184], ["N", 0.3333, 0.6667, 0.184], ["N", 0.3333, 0.1667, 0.184], ["N", 0.5, 0.5, 0.184], ["N", 0.6667, 0.8333, 0.184], ["N", 0.5, 0.0, 0.184], ["N", 0.6667, 0.3333, 0.184], ["N", 0.8333, 0.6667, 0.184], ["N", 0.8333, 0.1667, 0.184], ["Ga", 0.0, 0.5, 0.2267], ["Ga", 0.1667, 0.8333, 0.2267], ["Ga", 0.0, 0.0, 0.2267], ["Ga", 0.1667, 0.3333, 0.2267], ["Ga", 0.3333, 0.6667, 0.2267], ["Ga", 0.3333, 0.1667, 0.2267], ["Ga", 0.5, 0.5, 0.2267], ["Ga", 0.6667, 0.8333, 0.2267], ["Ga", 0.5, 0.0, 0.2267], ["Ga", 0.6667, 0.3333, 0.2267], ["Ga", 0.8333, 0.6667, 0.2267], ["Ga", 0.8333, 0.1667, 0.2267], ["N", 0.1667, 0.6667, 0.2407], ["N", 0.3333, 1.0, 0.2407], ["N", 0.1667, 0.1667, 0.2407], ["N", 0.3333, 0.5, 0.2407], ["N", 0.5, 0.8333, 0.2407], ["N", 0.5, 0.3333, 0.2407], ["N", 0.6667, 0.6667, 0.2407], ["N", 0.8333, 1.0, 0.2407], ["N", 0.6667, 0.1667, 0.2407], ["N", 0.8333, 0.5, 0.2407], ["N", 0.0, 0.8333, 0.2407], ["N", 1.0, 0.3333, 0.2407], ["H", 0.3333, 1.0, 0.263], ["H", 0.1667, 0.1667, 0.263], ["H", 0.3333, 0.5, 0.263], ["H", 0.5, 0.8333, 0.263], ["H", 0.6667, 0.6667, 0.263], ["H", 0.6667, 0.1667, 0.263], ["H", 0.8333, 0.5, 0.263], ["H", 0.0, 0.8333, 0.263], ["H", 1.0, 0.3333, 0.263], ["La", 0.702, 0.4584, 0.7526], ["O", 0.6595, 0.1713, 0.9191], ["O", 0.19, 0.854, 0.8151], ["La", 0.7335, 0.2254, 0.6873], ["O", 0.5426, 0.6061, 0.8566], ["O", 0.225, 0.0983, 0.8514], ["O", 0.1438, 0.3519, 0.6519], ["O", 0.793, 0.6524, 0.9603], ["O", 0.1885, 0.8078, 0.654], ["O", 0.584, 0.9823, 0.8032], ["La", 0.1683, 0.6195, 0.935], ["La", 0.9865, 0.6422, 0.6783], ["O", 0.8283, 0.7079, 0.7441], ["O", 0.9664, 0.1991, 0.7534], ["La", 0.7014, 0.0739, 0.7572], ["O", 0.4663, 0.6112, 0.9044], ["B", 0.5289, 0.3795, 0.8038], ["B", 0.5506, 0.8662, 0.6643], ["O", 0.8471, 0.4668, 0.7115], ["O", 0.2206, 0.2788, 0.7194], ["O", 0.8885, 0.2007, 0.651], ["O", 0.0797, 0.0299, 0.6533], ["B", 0.2753, 0.1834, 0.8753], ["O", 0.9951, 0.0296, 0.9573], ["La", 0.0251, 0.4451, 0.7393], ["La", 0.9459, 0.0017, 0.8504], ["O", 0.1588, 0.9622, 0.9051], ["O", 0.0709, 0.5688, 0.8571], ["O", 0.3244, 0.6089, 0.811], ["La", 0.7702, 0.454, 0.9282], ["O", 0.6635, 0.3006, 0.6494], ["O", 0.4608, 0.2916, 0.78], ["La", 0.3132, 0.86, 0.7027], ["O", 0.3429, 0.8294, 0.908], ["O", 0.8006, 0.3242, 0.7676], ["La", 0.2343, 0.4682, 0.8581], ["O", 0.5311, 0.5377, 0.7125], ["O", 0.7383, 0.1697, 0.8346], ["La", 0.6726, 0.7796, 0.7144], ["O", 0.994, 0.4584, 0.6505], ["B", 0.6604, 0.1584, 0.9509], ["O", 0.4309, 0.0058, 0.8507], ["La", 0.1963, 0.8507, 0.8653], ["O", 0.0818, 0.3064, 0.8243], ["La", 0.9133, 0.3961, 0.8156], ["La", 0.7584, 0.6071, 0.8428], ["B", 0.6708, 0.0295, 0.8277], ["O", 0.8586, 0.5649, 0.8019], ["O", 0.2544, 0.4918, 0.7643], ["La", 0.947, 0.8522, 0.9218], ["O", 0.3367, 0.2108, 0.9607], ["O", 0.1093, 0.5624, 0.7867], ["B", 0.9401, 0.7872, 0.7254], ["O", 0.7894, 0.1613, 0.9608], ["O", 0.5818, 0.5197, 0.7996], ["La", 0.0023, 0.114, 0.7001], ["O", 0.2201, 0.0314, 0.693], ["O", 0.5458, 0.5287, 0.9622], ["O", 0.0011, 0.331, 0.6926], ["O", 0.9899, 0.6165, 0.9021], ["O", 0.3767, 0.6937, 0.9597], ["La", 0.9737, 0.2018, 0.9278], ["B", 0.967, 0.539, 0.8769], ["La", 0.5821, 0.7464, 0.805], ["O", 0.9416, 0.8062, 0.8673], ["La", 0.5396, 0.8442, 0.9242], ["O", 0.1803, 0.0539, 0.7737], ["O", 0.7529, 0.0372, 0.7095], ["O", 0.3347, 0.1691, 0.6519], ["O", 0.1367, 0.4333, 0.9047], ["O", 0.952, 0.4864, 0.9591], ["B", 0.6673, 0.6552, 0.9601], ["O", 0.1567, 0.8291, 0.9581], ["B", 0.2124, 0.0724, 0.6652], ["O", 0.4491, 0.5021, 0.6507], ["B", 0.0099, 0.3391, 0.6607], ["O", 0.0586, 0.7775, 0.728], ["O", 0.8301, 0.4358, 0.8709], ["La", 0.3868, 0.0422, 0.8023], ["O", 0.698, 0.9376, 0.8419], ["La", 0.5888, 0.2031, 0.8689], ["O", 0.6526, 0.8451, 0.6527], ["O", 0.9199, 0.8656, 0.7051], ["B", 0.2338, 0.5602, 0.7876], ["La", 0.5856, 0.433, 0.6742], ["O", 0.164, 0.3556, 0.96], ["O", 0.5237, 0.9717, 0.6551], ["La", 0.0111, 0.7976, 0.7851], ["La", 0.1604, 0.2532, 0.7797], ["O", 0.6582, 0.5683, 0.8975], ["O", 0.7968, 0.624, 0.6527], ["O", 0.5587, 0.3254, 0.828], ["O", 0.8392, 0.8195, 0.8132], ["La", 0.3095, 0.4964, 0.6928], ["O", 0.8839, 0.0055, 0.899], ["O", 0.6754, 0.7838, 0.9604], ["O", 0.3949, 0.2128, 0.8922], ["O", 0.5378, 0.0192, 0.9604], ["La", 0.343, 0.3829, 0.9298], ["La", 0.3494, 0.1661, 0.7334], ["O", 0.4291, 0.0028, 0.7457], ["O", 0.5714, 0.2809, 0.7138], ["O", 0.4744, 0.7824, 0.6874], ["O", 0.6407, 0.8392, 0.7593], ["La", 0.3392, 0.0325, 0.9345], ["B", 0.5587, 0.5974, 0.886], ["O", 0.6443, 0.2762, 0.9628], ["O", 0.2126, 0.2601, 0.8843], ["O", 0.1901, 0.623, 0.7065]]}, "structure_after_r2scan": {"lattice_angstrom": [[9.567, 5.524, 0.0], [-9.567, 5.524, 0.0], [0.0, 0.0, 45.818]], "sites_fractional": [["Ga", 0.9963, 0.4938, 0.611], ["Ga", 0.1717, 0.834, 0.6141], ["Ga", 0.0117, 0.0048, 0.6143], ["Ga", 0.1634, 0.3354, 0.613], ["Ga", 0.3314, 0.6665, 0.6047], ["Ga", 0.3361, 0.1706, 0.6122], ["Ga", 0.492, 0.5021, 0.6128], ["Ga", 0.6705, 0.8353, 0.6126], ["Ga", 0.5033, 0.0006, 0.6141], ["Ga", 0.6671, 0.3311, 0.6113], ["Ga", 0.8291, 0.6637, 0.6128], ["Ga", 0.8393, 0.1691, 0.6124], ["N", 0.1634, 0.6647, 0.5978], ["N", 0.338, 0.0015, 0.5992], ["N", 0.1701, 0.1727, 0.5983], ["N", 0.3278, 0.4987, 0.5969], ["N", 0.501, 0.8338, 0.5982], ["N", 0.5009, 0.3378, 0.5985], ["N", 0.6636, 0.667, 0.5987], ["N", 0.8406, 0.0008, 0.5999], ["N", 0.6687, 0.1625, 0.5985], ["N", 0.833, 0.4995, 0.5977], ["N", 0.0021, 0.833, 0.5999], ["N", 0.0003, 0.3325, 0.5963], ["Ga", 0.1642, 0.6665, 0.555], ["Ga", 0.3343, 0.0002, 0.5565], ["Ga", 0.1668, 0.1675, 0.5561], ["Ga", 0.3323, 0.4977, 0.5546], ["Ga", 0.502, 0.8355, 0.5551], ["Ga", 0.5, 0.3338, 0.5561], ["Ga", 0.6663, 0.6665, 0.5561], ["Ga", 0.8355, 0.0008, 0.5566], ["Ga", 0.6672, 0.166, 0.556], ["Ga", 0.833, 0.5, 0.5556], ["Ga", 0.0002, 0.8335, 0.5568], ["Ga", 0.0002, 0.333, 0.555], ["N", 0.0, 0.5, 0.5417], ["N", 0.1667, 0.8333, 0.5417], ["N", 0.0, 0.0, 0.5417], ["N", 0.1667, 0.3333, 0.5417], ["N", 0.3333, 0.6667, 0.5417], ["N", 0.3333, 0.1667, 0.5417], ["N", 0.5, 0.5, 0.5417], ["N", 0.6667, 0.8333, 0.5417], ["N", 0.5, 0.0, 0.5417], ["N", 0.6667, 0.3333, 0.5417], ["N", 0.8333, 0.6667, 0.5417], ["N", 0.8333, 0.1667, 0.5417], ["Ga", 0.0, 0.5, 0.499], ["Ga", 0.1667, 0.8333, 0.499], ["Ga", 0.0, 0.0, 0.499], ["Ga", 0.1667, 0.3333, 0.499], ["Ga", 0.3333, 0.6667, 0.499], ["Ga", 0.3333, 0.1667, 0.499], ["Ga", 0.5, 0.5, 0.499], ["Ga", 0.6667, 0.8333, 0.499], ["Ga", 0.5, 0.0, 0.499], ["Ga", 0.6667, 0.3333, 0.499], ["Ga", 0.8333, 0.6667, 0.499], ["Ga", 0.8333, 0.1667, 0.499], ["N", 0.1667, 0.6667, 0.485], ["N", 0.3333, 1.0, 0.485], ["N", 0.1667, 0.1667, 0.485], ["N", 0.3333, 0.5, 0.485], ["N", 0.5, 0.8333, 0.485], ["N", 0.5, 0.3333, 0.485], ["N", 0.6667, 0.6667, 0.485], ["N", 0.8333, 1.0, 0.485], ["N", 0.6667, 0.1667, 0.485], ["N", 0.8333, 0.5, 0.485], ["N", 0.0, 0.8333, 0.485], ["N", 1.0, 0.3333, 0.485], ["Ga", 0.1667, 0.6667, 0.4423], ["Ga", 0.3333, 1.0, 0.4423], ["Ga", 0.1667, 0.1667, 0.4423], ["Ga", 0.3333, 0.5, 0.4423], ["Ga", 0.5, 0.8333, 0.4423], ["Ga", 0.5, 0.3333, 0.4423], ["Ga", 0.6667, 0.6667, 0.4423], ["Ga", 0.8333, 1.0, 0.4423], ["Ga", 0.6667, 0.1667, 0.4423], ["Ga", 0.8333, 0.5, 0.4423], ["Ga", 0.0, 0.8333, 0.4423], ["Ga", 1.0, 0.3333, 0.4423], ["N", 0.0, 0.5, 0.4283], ["N", 0.1667, 0.8333, 0.4283], ["N", 0.0, 0.0, 0.4283], ["N", 0.1667, 0.3333, 0.4283], ["N", 0.3333, 0.6667, 0.4283], ["N", 0.3333, 0.1667, 0.4283], ["N", 0.5, 0.5, 0.4283], ["N", 0.6667, 0.8333, 0.4283], ["N", 0.5, 0.0, 0.4283], ["N", 0.6667, 0.3333, 0.4283], ["N", 0.8333, 0.6667, 0.4283], ["N", 0.8333, 0.1667, 0.4283], ["Ga", 0.0, 0.5, 0.3856], ["Ga", 0.1667, 0.8333, 0.3856], ["Ga", 0.0, 0.0, 0.3856], ["Ga", 0.1667, 0.3333, 0.3856], ["Ga", 0.3333, 0.6667, 0.3856], ["Ga", 0.3333, 0.1667, 0.3856], ["Ga", 0.5, 0.5, 0.3856], ["Ga", 0.6667, 0.8333, 0.3856], ["Ga", 0.5, 0.0, 0.3856], ["Ga", 0.6667, 0.3333, 0.3856], ["Ga", 0.8333, 0.6667, 0.3856], ["Ga", 0.8333, 0.1667, 0.3856], ["N", 0.1667, 0.6667, 0.3717], ["N", 0.3333, 1.0, 0.3717], ["N", 0.1667, 0.1667, 0.3717], ["N", 0.3333, 0.5, 0.3717], ["N", 0.5, 0.8333, 0.3717], ["N", 0.5, 0.3333, 0.3717], ["N", 0.6667, 0.6667, 0.3717], ["N", 0.8333, 1.0, 0.3717], ["N", 0.6667, 0.1667, 0.3717], ["N", 0.8333, 0.5, 0.3717], ["N", 0.0, 0.8333, 0.3717], ["N", 1.0, 0.3333, 0.3717], ["H", 0.3333, 1.0, 0.3494], ["H", 0.1667, 0.1667, 0.3494], ["H", 0.3333, 0.5, 0.3494], ["H", 0.5, 0.8333, 0.3494], ["H", 0.6667, 0.6667, 0.3494], ["H", 0.6667, 0.1667, 0.3494], ["H", 0.8333, 0.5, 0.3494], ["H", 0.0, 0.8333, 0.3494], ["H", 1.0, 0.3333, 0.3494], ["Ga", 0.9921, 0.4958, 0.9992], ["Ga", 0.1635, 0.8299, 0.9982], ["Ga", 0.0007, 0.0065, 0.9967], ["Ga", 0.1646, 0.3354, 0.9983], ["Ga", 0.34, 0.6703, 0.9989], ["Ga", 0.3316, 0.1722, 0.0004], ["Ga", 0.5, 0.4992, 0.0038], ["Ga", 0.6681, 0.8325, 0.0012], ["Ga", 0.5028, 0.0011, 0.0008], ["Ga", 0.6616, 0.3264, 0.0026], ["Ga", 0.834, 0.6663, 0.0024], ["Ga", 0.8262, 0.1657, 0.0002], ["N", 0.1658, 0.663, 0.0126], ["N", 0.3326, 0.0006, 0.0125], ["N", 0.1639, 0.1693, 0.0138], ["N", 0.3329, 0.5007, 0.0139], ["N", 0.5036, 0.8355, 0.0143], ["N", 0.4996, 0.3335, 0.0155], ["N", 0.6681, 0.6679, 0.0159], ["N", 0.8323, 0.0009, 0.0131], ["N", 0.6643, 0.164, 0.0165], ["N", 0.8287, 0.4981, 0.0146], ["N", 0.9994, 0.8366, 0.0128], ["N", 0.996, 0.3315, 0.0132], ["Ga", 0.1666, 0.6661, 0.0556], ["Ga", 0.3331, 0.0, 0.0558], ["Ga", 0.1657, 0.1671, 0.0561], ["Ga", 0.332, 0.4999, 0.0565], ["Ga", 0.5004, 0.8336, 0.0568], ["Ga", 0.4997, 0.3328, 0.0576], ["Ga", 0.6672, 0.6673, 0.0579], ["Ga", 0.8339, 0.0005, 0.0561], ["Ga", 0.6666, 0.1658, 0.0578], ["Ga", 0.8332, 0.4997, 0.0571], ["Ga", 0.0008, 0.8351, 0.0559], ["Ga", 0.9997, 0.3331, 0.056], ["N", 0.0, 0.5, 0.0707], ["N", 0.1667, 0.8333, 0.0707], ["N", 0.0, 0.0, 0.0707], ["N", 0.1667, 0.3333, 0.0707], ["N", 0.3333, 0.6667, 0.0707], ["N", 0.3333, 0.1667, 0.0707], ["N", 0.5, 0.5, 0.0707], ["N", 0.6667, 0.8333, 0.0707], ["N", 0.5, 0.0, 0.0707], ["N", 0.6667, 0.3333, 0.0707], ["N", 0.8333, 0.6667, 0.0707], ["N", 0.8333, 0.1667, 0.0707], ["Ga", 0.0, 0.5, 0.1134], ["Ga", 0.1667, 0.8333, 0.1134], ["Ga", 0.0, 0.0, 0.1134], ["Ga", 0.1667, 0.3333, 0.1134], ["Ga", 0.3333, 0.6667, 0.1134], ["Ga", 0.3333, 0.1667, 0.1134], ["Ga", 0.5, 0.5, 0.1134], ["Ga", 0.6667, 0.8333, 0.1134], ["Ga", 0.5, 0.0, 0.1134], ["Ga", 0.6667, 0.3333, 0.1134], ["Ga", 0.8333, 0.6667, 0.1134], ["Ga", 0.8333, 0.1667, 0.1134], ["N", 0.1667, 0.6667, 0.1273], ["N", 0.3333, 1.0, 0.1273], ["N", 0.1667, 0.1667, 0.1273], ["N", 0.3333, 0.5, 0.1273], ["N", 0.5, 0.8333, 0.1273], ["N", 0.5, 0.3333, 0.1273], ["N", 0.6667, 0.6667, 0.1273], ["N", 0.8333, 1.0, 0.1273], ["N", 0.6667, 0.1667, 0.1273], ["N", 0.8333, 0.5, 0.1273], ["N", 0.0, 0.8333, 0.1273], ["N", 1.0, 0.3333, 0.1273], ["Ga", 0.1667, 0.6667, 0.1701], ["Ga", 0.3333, 1.0, 0.1701], ["Ga", 0.1667, 0.1667, 0.1701], ["Ga", 0.3333, 0.5, 0.1701], ["Ga", 0.5, 0.8333, 0.1701], ["Ga", 0.5, 0.3333, 0.1701], ["Ga", 0.6667, 0.6667, 0.1701], ["Ga", 0.8333, 1.0, 0.1701], ["Ga", 0.6667, 0.1667, 0.1701], ["Ga", 0.8333, 0.5, 0.1701], ["Ga", 0.0, 0.8333, 0.1701], ["Ga", 1.0, 0.3333, 0.1701], ["N", 0.0, 0.5, 0.184], ["N", 0.1667, 0.8333, 0.184], ["N", 0.0, 0.0, 0.184], ["N", 0.1667, 0.3333, 0.184], ["N", 0.3333, 0.6667, 0.184], ["N", 0.3333, 0.1667, 0.184], ["N", 0.5, 0.5, 0.184], ["N", 0.6667, 0.8333, 0.184], ["N", 0.5, 0.0, 0.184], ["N", 0.6667, 0.3333, 0.184], ["N", 0.8333, 0.6667, 0.184], ["N", 0.8333, 0.1667, 0.184], ["Ga", 0.0, 0.5, 0.2267], ["Ga", 0.1667, 0.8333, 0.2267], ["Ga", 0.0, 0.0, 0.2267], ["Ga", 0.1667, 0.3333, 0.2267], ["Ga", 0.3333, 0.6667, 0.2267], ["Ga", 0.3333, 0.1667, 0.2267], ["Ga", 0.5, 0.5, 0.2267], ["Ga", 0.6667, 0.8333, 0.2267], ["Ga", 0.5, 0.0, 0.2267], ["Ga", 0.6667, 0.3333, 0.2267], ["Ga", 0.8333, 0.6667, 0.2267], ["Ga", 0.8333, 0.1667, 0.2267], ["N", 0.1667, 0.6667, 0.2407], ["N", 0.3333, 1.0, 0.2407], ["N", 0.1667, 0.1667, 0.2407], ["N", 0.3333, 0.5, 0.2407], ["N", 0.5, 0.8333, 0.2407], ["N", 0.5, 0.3333, 0.2407], ["N", 0.6667, 0.6667, 0.2407], ["N", 0.8333, 1.0, 0.2407], ["N", 0.6667, 0.1667, 0.2407], ["N", 0.8333, 0.5, 0.2407], ["N", 0.0, 0.8333, 0.2407], ["N", 1.0, 0.3333, 0.2407], ["H", 0.3333, 1.0, 0.263], ["H", 0.1667, 0.1667, 0.263], ["H", 0.3333, 0.5, 0.263], ["H", 0.5, 0.8333, 0.263], ["H", 0.6667, 0.6667, 0.263], ["H", 0.6667, 0.1667, 0.263], ["H", 0.8333, 0.5, 0.263], ["H", 0.0, 0.8333, 0.263], ["H", 1.0, 0.3333, 0.263], ["La", 0.6851, 0.4685, 0.7541], ["O", 0.6531, 0.1791, 0.9192], ["O", 0.174, 0.8622, 0.8169], ["La", 0.7228, 0.2327, 0.6881], ["O", 0.5433, 0.6377, 0.8583], ["O", 0.2016, 0.1051, 0.8522], ["O", 0.1366, 0.3578, 0.6523], ["O", 0.7886, 0.65, 0.9603], ["O", 0.1887, 0.8117, 0.6527], ["O", 0.5434, 0.9889, 0.804], ["La", 0.1684, 0.6152, 0.9336], ["La", 0.9888, 0.6597, 0.6799], ["O", 0.8098, 0.718, 0.7467], ["O", 0.9541, 0.2095, 0.7528], ["La", 0.6677, 0.0793, 0.7577], ["O", 0.426, 0.5946, 0.9034], ["B", 0.5096, 0.3934, 0.8049], ["B", 0.551, 0.8675, 0.6635], ["O", 0.833, 0.4794, 0.7102], ["O", 0.2076, 0.2759, 0.7184], ["O", 0.8808, 0.2058, 0.6518], ["O", 0.0666, 0.0277, 0.6538], ["B", 0.2429, 0.1774, 0.8778], ["O", 0.9929, 0.0284, 0.9576], ["La", 0.0114, 0.4547, 0.7393], ["La", 0.9172, 0.0046, 0.8514], ["O", 0.1455, 0.9605, 0.906], ["O", 0.0566, 0.5729, 0.8565], ["O", 0.3013, 0.5919, 0.8124], ["La", 0.7762, 0.4537, 0.9289], ["O", 0.648, 0.3042, 0.6502], ["O", 0.4514, 0.3042, 0.7808], ["La", 0.3206, 0.869, 0.6994], ["O", 0.3382, 0.8274, 0.9079], ["O", 0.7844, 0.333, 0.7677], ["La", 0.1985, 0.4515, 0.859], ["O", 0.5213, 0.5468, 0.7143], ["O", 0.6988, 0.183, 0.8334], ["La", 0.6589, 0.7893, 0.7177], ["O", 0.9859, 0.4644, 0.6509], ["B", 0.6571, 0.1621, 0.9507], ["O", 0.4105, 0.0221, 0.8555], ["La", 0.1761, 0.8454, 0.8664], ["O", 0.0467, 0.2881, 0.8264], ["La", 0.8922, 0.3998, 0.8155], ["La", 0.7422, 0.6152, 0.844], ["B", 0.6377, 0.0425, 0.827], ["O", 0.841, 0.572, 0.8028], ["O", 0.2395, 0.4941, 0.7637], ["La", 0.93, 0.8499, 0.9215], ["O", 0.3404, 0.2059, 0.9613], ["O", 0.0926, 0.5586, 0.7876], ["B", 0.9213, 0.79, 0.7275], ["O", 0.787, 0.1649, 0.9604], ["O", 0.5656, 0.5333, 0.8005], ["La", 0.9865, 0.1182, 0.6999], ["O", 0.2065, 0.0239, 0.6932], ["O", 0.5416, 0.5281, 0.9631], ["O", 0.9926, 0.3386, 0.693], ["O", 0.9856, 0.6247, 0.9024], ["O", 0.3762, 0.7001, 0.9598], ["La", 0.9688, 0.2012, 0.9264], ["B", 0.9567, 0.5439, 0.8772], ["La", 0.5584, 0.7557, 0.8071], ["O", 0.9225, 0.8081, 0.8692], ["La", 0.5385, 0.8461, 0.9229], ["O", 0.1695, 0.0618, 0.7756], ["O", 0.7353, 0.0425, 0.71], ["O", 0.3222, 0.1559, 0.6518], ["O", 0.0756, 0.419, 0.902], ["O", 0.9557, 0.492, 0.9598], ["B", 0.6631, 0.6533, 0.9603], ["O", 0.1572, 0.8226, 0.9587], ["B", 0.1993, 0.0658, 0.6656], ["O", 0.4452, 0.4981, 0.6512], ["B", 0.0022, 0.3463, 0.6611], ["O", 0.0369, 0.777, 0.731], ["O", 0.8169, 0.446, 0.8719], ["La", 0.3617, 0.0693, 0.8086], ["O", 0.6784, 0.9587, 0.8405], ["La", 0.5727, 0.2235, 0.8711], ["O", 0.6565, 0.8517, 0.6522], ["O", 0.9029, 0.866, 0.7062], ["B", 0.2162, 0.555, 0.7881], ["La", 0.5993, 0.4589, 0.6768], ["O", 0.1679, 0.3615, 0.9585], ["O", 0.521, 0.9719, 0.6546], ["La", 0.9962, 0.8069, 0.7865], ["La", 0.1374, 0.2547, 0.7799], ["O", 0.6154, 0.5455, 0.8987], ["O", 0.8043, 0.6354, 0.652], ["O", 0.524, 0.3379, 0.8308], ["O", 0.8209, 0.8286, 0.8153], ["La", 0.2989, 0.4959, 0.6942], ["O", 0.8405, 0.9889, 0.901], ["O", 0.6718, 0.782, 0.96], ["O", 0.3678, 0.2159, 0.8936], ["O", 0.536, 0.0221, 0.9601], ["La", 0.3516, 0.3747, 0.9299], ["La", 0.3374, 0.1668, 0.7333], ["O", 0.4353, 0.0136, 0.7388], ["O", 0.5601, 0.2935, 0.7146], ["O", 0.4697, 0.7778, 0.6853], ["O", 0.6203, 0.8503, 0.7617], ["La", 0.3288, 0.0208, 0.9343], ["B", 0.5314, 0.5939, 0.8865], ["O", 0.645, 0.2809, 0.9635], ["O", 0.1695, 0.2411, 0.889], ["O", 0.1835, 0.631, 0.7064]]}, "definitions": "The barrier for holes is the channel's valence edge less the insulator's, and that for electrons is the insulator's conduction edge less the channel's. By our own rule, the glass's valence edge passes over one filled level for every 20 anions, which in oxides usually puts it 0.2 to 0.7 eV under the highest, and with nitrogen can put it further. Its conduction edge passes over up to as many empty levels that are spread over fewer than ten atoms.", "run_times": ["r²SCAN and HSE06 on the channel's crystal (4 atoms): 11 s on 16 vCPUs (Intel Xeon).", "melt, quench and vibrations of the glass with PET-MAD, 6 runs (100 atoms): 1,218 to 2,133 s each on 4 vCPUs (AMD EPYC, Intel Xeon).", "r²SCAN relaxation of the glass in the DFT code, 6 runs (100 atoms): 133 to 934 s each on 16 vCPUs (AMD EPYC, Intel Xeon).", "levels of the glass in the DFT code, once with HSE06 and twice with dielectric-dependent PBE0, 6 runs (100 atoms): 219 to 405 s each on 16 vCPUs (AMD EPYC, Intel Xeon).", "melt and quench of the insulator on the channel with PET-MAD, 10 runs (277 atoms): 961 to 1,580 s each on 16 vCPUs (AMD EPYC, Intel Xeon).", "r²SCAN relaxation of the stack in the DFT code, 10 runs (367 atoms): 563 to 1,688 s each on 16 vCPUs (Intel Xeon)."]}